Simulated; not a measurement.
{"formula": "Sc2Te5O13", "space_group": "P-1", "property": "large polarons", "method": {"name": "r²SCAN+rVV10, by Fröhlich's model and Feynman's solution of it, from the band masses, the Born charges and the vibrations at Γ, with the response to a field in r²SCAN", "program": "dft", "known_error": "In our tests on six simple semiconductors and halides, the electrons' coupling lay within 20% of the value that follows from measurements in five (listed by Devreese, arXiv:cond-mat/0004497) and was half of it in CuCl (whose measured phonon we took from memory), and holes, edges of d or f bands and compounds of Pb, Bi or Po weren't tested."}, "notes": ["Spin–orbit coupling is left out. Where an edge is made of the levels of Te, other than s levels, it can change that carrier's mass severalfold, and the other values change with the mass.", "Masses are in electron masses, at the polar phonons' energy from each band edge, and α is the Fröhlich coupling. The model leaves out short-range forces, which can trap a carrier whatever its α.", "Here k is in the reciprocal vectors of the cell that is given.", "The remaining notes are on the crystal's structure and ground state.", "The gap in r²SCAN+rVV10 is typically 20 to 30% too narrow, by our tests."], "values": {"electron_frohlich_coupling": 3.08, "electron_polaron_binding_meV": 193, "electron_polaron_mass_m_e": 3.5, "hole_frohlich_coupling": null, "hole_polaron_binding_meV": null, "hole_polaron_mass_m_e": null, "mean_longitudinal_polar_phonon_meV": 60}, "structure": {"cell": {"a": 6.598, "b": 8.531, "c": 10.371, "alpha": 86.46, "beta": 86.27, "gamma": 74.06}, "sites": [["Sc", "2i", 0.0105, 0.2548, 0.2463], ["Sc", "2i", 0.4478, 0.9563, 0.8093], ["Te", "2i", 0.1432, 0.86, 0.0991], ["Te", "2i", 0.1648, 0.2983, 0.6374], ["Te", "2i", 0.2657, 0.8984, 0.478], ["Te", "2i", 0.2888, 0.3813, 0.9745], ["Te", "2i", 0.4545, 0.4114, 0.2992], ["O", "2i", 0.0256, 0.8543, 0.5666], ["O", "2i", 0.0471, 0.3286, 0.0509], ["O", "2i", 0.0673, 0.7721, 0.2827], ["O", "2i", 0.0785, 0.5126, 0.6962], ["O", "2i", 0.1422, 0.0022, 0.9111], ["O", "2i", 0.2301, 0.0171, 0.1844], ["O", "2i", 0.3051, 0.7309, 0.7784], ["O", "2i", 0.3192, 0.2444, 0.2915], ["O", "2i", 0.3367, 0.0072, 0.6148], ["O", "2i", 0.3543, 0.2178, 0.7703], ["O", "2i", 0.3504, 0.4932, 0.1171], ["O", "2i", 0.449, 0.6854, 0.5193], ["O", "2i", 0.4794, 0.1763, 0.0152]], "relaxed_in": "r²SCAN+rVV10", "starting_structure": "a calculated one from the Materials Project"}, "ground_state": {"method": "r²SCAN+rVV10", "program": "dft", "energy_above_hull_meV_per_atom": 0, "magnetic_order": "none"}, "notes_on_the_results": {"notes": ["ε∞ is 4.66 and ε₀ is 16.7, and 1/ε∞ − 1/ε₀, as a mean over directions, is 0.154. The longitudinal polar modes that screen most lie between 28 and 98 meV. One mean stands for them only roughly.", "Electrons, at the zone-boundary point k = (0, 0.5, 0.5): the conductivity mass is 1.8, and α uses ⟨√m⟩² = 1.6. Summed over the polar modes, α is 3.08, and with a mean phonon of 60 meV the length √(ħ/2mω) is 6.2 Å. The polaron is bound by 193 meV, and its mass is 3.5.", "Holes, at a point near k = (0.34, −0.09, 0.22): the conductivity mass is 2.2, and α uses ⟨√m⟩² = 1.9. Summed over the polar modes, α is 3.29, and with a mean phonon of 60 meV the length √(ħ/2mω) is 5.8 Å. The polaron is bound by 208 meV, and its mass is 5.0. With the band's anisotropy, the coupling adds to the polaron's mass, to first order, as α = 3.73 would in a round band. By direction and band, the masses run from about 0.97 to 3.5 or more, so one mass stands for them only roughly. So heavy a carrier, with so short a length, may really be a small polaron, which this model doesn't describe. Many carriers would lie further from the edge than the band was followed, so the conductivity mass and the polaron's mass are rough. None of these numbers for the holes counts as a value, since in r²SCAN+rVV10 another valley at the zone-boundary point k = (0.5, 0.5, 0.5), or a flat stretch of the band, lies within 0.05 eV of their edge, and the model leaves that out.", "Each band within 0.12 eV of an edge is calculated out to 0.4 Å⁻¹ from it, and interpolated smoothly between the calculated directions. The conductivity mass is from the carriers' mean squared speed in those bands, by Boltzmann's weights. Their kT is set to two fifths of the phonons' energy, so that a parabolic band's current would be carried at that energy.", "For the coupling and the range of masses, a band is taken as a parabola in each direction, which understates α and the polaron's mass where it flattens further out. Where it doesn't reach the phonons' energy, the parabola is fitted where it comes nearest to that, and is rough. In the coupling, a split-off band counts by its Boltzmann factor at 300 K, or is left out if it's over 0.04 eV away and flat in some direction. A polaron's mass is the conductivity mass times the factor that Feynman's whole solution gives for the ellipsoid that best fits its band."]}, "run_times": {"this_property": ["r²SCAN+rVV10 finite-difference Γ-point phonons with their ground state (40 atoms, 18 k-points): 38 min on 16 vCPUs (Intel Xeon).", "r²SCAN DFPT permittivity and Born charges with their ground state (40 atoms, 18 k-points, further k-points of its own for the field's response): 37 s on 16 vCPUs (AMD EPYC).", "r²SCAN+rVV10 single point with band energies, 6 runs (40 atoms, 18 k-points): from 8 s (bands at 7 k-points) to 2.1 min (bands at 393 k-points) on 16 vCPUs, summing to 4.1 min.", "Together these used 11 vCPU-hours."]}}